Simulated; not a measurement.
{"formula": "InN", "space_group": "P6_3mc", "property": "relaxed structure and ground state", "method": {"name": "r²SCAN+D4", "program": "dft", "in_general": "The crystal is relaxed with density functional theory in a plane-wave PAW code, using r²SCAN+D4, with spin. That is r²SCAN, a meta-GGA functional, with the D4 correction for dispersion forces. DFT starts from a learned potential's guess (PET-MAD or PET-OMat) where that lies near the starting structure, and from the starting structure too where the guess goes far. A few collinear magnetic orders are tried wherever a moment survives, and the relaxation keeps the starting symmetry unless such an order lowers it. All this is at 0 K, for perfectly ordered crystals, without zero-point energy, spin–orbit coupling or a Hubbard U. D4 adds an attraction between pairs of atoms, whose strength goes by their elements, their numbers of neighbours and their estimated charges, and a term for triples. For many elements the pairs' strength can change abruptly with the number of neighbours, which put steps of up to 40 meV per atom in the energies of their measured crystals as we scaled the cells. Such steps turned up with Be, Na, Mg, K, Ca, Cr, Mn, Fe, Co, Ni, Rb, Sr, Tc, Ru, Pd, In, Sn, Cs, Ba, Eu, Re, Os, Tl and Pb, though seldom with some of them. Smaller ones, of up to about 7 meV per atom, also turned up with some of the other elements, most often Mo and W."}, "notes": ["The dispersion term of r²SCAN+D4 can change abruptly with an atom's number of neighbours. As we scaled measured crystals' cells, this put steps of up to 8 meV per atom in the energies of some with In. We didn't check this crystal or its elements' references for such a step. One could make its cell and energy wrong."], "structure": {"cell": {"a": 3.538, "c": 5.705}, "sites": [["In", "2b", "1/3", "2/3", 0], ["N", "2b", "1/3", "2/3", 0.3795]], "relaxed_in": "r²SCAN+D4", "starting_structure": "a measured one from the Crystallography Open Database", "before_relaxation": {"space_group": "P6_3mc", "cell": {"a": 3.533, "c": 5.693}, "sites": [["In", "2b", "1/3", "2/3", 0], ["N", "2b", "1/3", "2/3", 0.375]]}}, "values": {"volume_Å3_per_atom": 15.46, "density_g_per_cm3": 6.92, "formation_energy_eV_per_atom": -0.152, "band_gap_eV": 0.09, "least_direct_gap_eV": 0.09, "magnetic_order": "none"}, "measured": ["Measured at an unlisted temperature: a = 3.533 Å and c = 5.693 Å (Juza and Hahn, Zeitschrift für anorganische und allgemeine Chemie, 1938; COD 1010169). Cells that old were often given in kX units, and so may be 0.2% too short. The relaxed volume is 0.5% larger. In the measured cell, the relaxed fractional coordinates put every atom within 0.02 Å of its measured place."], "notes_on_the_results": {"notes": ["Relaxed InN: space group P6_3mc, 4 atoms in the primitive cell, 15.46 Å³ per atom, 6.92 g/cm³", "Neighbours: In has 4 N at 2.16 Å [InN₄ tetrahedron]. N has 4 In at 2.16 Å. The shortest In–In distance is 3.51 Å.", "Formation energy: −0.152 eV per atom, from fcc In (space group Fm-3m, not its usual form) and N₂ molecules.", "Magnetism: no moments survive from a start with parallel spins.", "Band gap (r²SCAN+D4): 0.09 eV, direct, at Γ."]}, "run_times": {"this_calculation": ["r²SCAN+D4 single point, 3 runs (4 atoms): from 2 s (600 k-points, light settings) to 9 s (196 k-points, spin-polarised) on 4 vCPUs (Intel Xeon), summing to 17 s.", "r²SCAN+D4 relaxation (4 atoms, 847 k-points, 4 steps): 13 s on 4 vCPUs (Intel Xeon).", "r²SCAN+D4 relaxation (4 atoms, 4,332 k-points, 2 steps): 7 s on 16 vCPUs (Intel Xeon).", "r²SCAN+D4 single point with band energies, 2 runs (4 atoms, 847 k-points): 4 s (bands at 3 k-points) and 21 s (bands at 300 k-points) on 4 vCPUs (Intel Xeon).", "Together these used 5.5 vCPU-minutes."]}}